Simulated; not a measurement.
{"formula": "Ta2Ni3Al", "space_group": "P6_3/mmc", "property": "magnetic ordering temperature, exchange couplings and magnons", "method": {"name": "r²SCAN linear response, with a classical Monte Carlo", "program": "The DFT code and UppASD 6.0.2"}, "notes": ["The spins are turned slightly, with all the electrons free to relax, and the energy is mapped on E = −Σ J e·e over pairs of unit vectors, so a positive J favours parallel spins.", "The Curie–Weiss temperature is much rougher than an ordering temperature, and can have the wrong sign where couplings compete.", "A coupling's neighbours are the number of such pairs that an atom of its first site has, on average.", "The values leave out spin–orbit coupling.", "The remaining notes are on the crystal's structure and ground state.", "The magnetic orders were compared without spin–orbit coupling, which is strong on Ta, and can change which is lowest."], "caution": "Some of these results are doubtful; see the notes after them.", "structure": {"cell": {"a": 4.871, "c": 7.722}, "sites": [["Ta", "4f", "1/3", "2/3", 0.0643], ["Ni", "6h", 0.8289, 0.6578, 0.25], ["Al", "2a", 0, 0, 0]], "relaxed_in": "r²SCAN", "starting_structure": "a calculated one from the Alexandria database"}, "values": {"curie_temperature_K": 228, "mean_field_temperature_K": 346, "curie_weiss_temperature_K": 345, "model_keeps_the_order": true, "magnon_bandwidth_meV": 615, "spin_wave_stiffness_meV_Å2": 534, "exchange_stiffness_pJ_per_m": 6.4, "mean_spins_with_what_they_induce_μB": {"Ta": 0.66, "Ni": 0.35}, "chief_couplings": [{"pair": "Ni–Ni", "distance_Å": 2.37, "neighbours": 2, "J_meV": 3.8}, {"pair": "Ni–Ni", "distance_Å": 2.5, "neighbours": 2, "J_meV": 6.0}, {"pair": "Ta–Ni", "distance_Å": 2.79, "neighbours": 3, "J_meV": 4.8}, {"pair": "Ta–Ni", "distance_Å": 2.83, "neighbours": 6, "J_meV": 6.9}, {"pair": "Ta–Ta", "distance_Å": 2.87, "neighbours": 1, "J_meV": 45.3}, {"pair": "Ta–Ta", "distance_Å": 2.98, "neighbours": 3, "J_meV": 9.9}]}, "ground_state": {"method": "r²SCAN", "program": "dft", "energy_above_hull_meV_per_atom": 37, "magnetic_order": "ferromagnetic"}, "notes_on_the_results": {"notes": ["In this calculation it is a metal.", "All of one atom's couplings add up to: Ta +114, Ni +62.0 meV. The model fades them out between 12 and 24 Å, and each sum is of the faded ones, though the chief couplings are given whole.", "In the model this order is stable against every small turn, so no spiral, canting or other order lies lower.", "Moments this small change their size as they turn, which the model leaves out, so the temperatures may be wrong by a factor of two or more.", "The magnons are from linear spin-wave theory without anisotropy. The higher magnons would be broadened by the electrons' spin flips. The model holds these small moments at a fixed size, so its magnons may be far off.", "The response is on a k-mesh of 700 points, with a smearing of 0.1 eV.", "A metal's distant couplings converge slowly. In our test on 142 metals of up to 16 atoms, by the force theorem, a k-mesh 1.5 times as fine, with the couplings faded out by 36 Å, changed the mean-field temperature by a median 1%. It changed those stiffnesses and magnon speeds that we would give as values by a median 3%, and one in ten by over 14%, and it reversed the order's stability against small turns in 9 of the metals.", "The remaining notes are on the crystal's structure and ground state.", "DFT often gives a metal weak moments that the real one lacks, so this one's may not be real."]}, "run_times": {"this_property": ["r²SCAN single point (12 atoms, 144 k-points, spin-polarised, light settings): 15 s on 4 vCPUs (Intel Xeon).", "r²SCAN single point with exchange couplings (12 atoms, 700 k-points, spin-polarised): 5.9 min on 16 vCPUs (Intel Xeon).", "UppASD, classical Heisenberg Monte Carlo temperature scan with the model's ground state and spin waves (10 spins and 18,174 couplings per cell, supercells of some thousands of spins): 9.1 min on 4 vCPUs (AMD EPYC).", "Together these used 2.2 vCPU-hours."]}}